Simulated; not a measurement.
{"formula": "Sr8IrAg2", "space_group": "C2/m", "property": "magnetic ground state among collinear orders", "method": {"name": "r²SCAN+rVV10", "program": "dft", "known_error": "On metals with no moment on V to Ni or in an f shell in our tests, it told rightly whether a magnet has a net moment or is an antiferromagnet in 4 of 7, gave moments to 7 of 18 that have no magnetic order, and made weak magnets' moments several times too large. Its competing phases and elements may have used any of our builds. Put on one zero, their energies agreed within 0.13 meV per atom in nine of ten, but about one magnetic run in fifty ended in another state."}, "notes": ["The values with spin–orbit coupling rest on a further run, with no atom moved and the spins started along c. All the others leave it out."], "caution": "Some of these results are doubtful; see the notes after them.", "values": {"magnetic_order": "ferromagnetic", "kind_of_order_is_decided_in_this_method": false, "net_moment_μB_per_formula_unit": 0.63, "magnetisation_T": 0.016, "spin_polarisation_at_fermi_level_percent": -3, "with_spin_orbit": {"net_spin_moment_μB_per_formula_unit": 0.85}, "without_it_on_the_same_k_points": {"net_spin_moment_μB_per_formula_unit": 0.88}, "list_of_orders": [{"order": "parallel spins", "energy_meV_per_magnetic_atom": 0}, {"order": "no moments", "energy_meV_per_magnetic_atom": 25}]}, "structure": {"cell": {"a": 14.589, "b": 7.989, "c": 8.174, "beta": 90.75}, "sites": [["Sr", "4i", 0.1945, 0, 0.1073], ["Sr", "4i", 0.296, 0, 0.6044], ["Sr", "8j", 0.0419, 0.2465, 0.757], ["Ir", "2a", 0, 0, 0], ["Ag", "4i", 0.094, 0, 0.4531]], "relaxed_in": "r²SCAN+rVV10", "starting_structure": "a calculated one from the Alexandria database"}, "ground_state": {"method": "r²SCAN+rVV10", "program": "dft", "energy_above_hull_meV_per_atom": 72}, "notes_on_the_results": {"notes": ["By their coarse meshes of k-points, the list's energies can be several meV off.", "The polarisation is averaged over about 0.1 eV, and is negative since it favours the minority spin.", "The magnetic order is undecided, since no order with opposed spins was tried. The values are for parallel spins. The moment lies between the atoms. DFT often gives a metal weak moments that the real one lacks, so this one's may not be real.", "This is the lowest state found from two collinear starts. The list's distances and energies, per Ir, are from rougher runs with fewer k-points, on the structure relaxed from parallel spins. With the two compared states relaxed and with the full k-points, the best other state lies 24 meV per Ir higher. Most of the moment lies outside the spheres of the atoms that count as magnetic, so these energies aren't couplings between those atoms' spins.", "Its states at the Fermi level have no value with spin–orbit coupling, since the ground state and the further runs with it and without it don't all have the same net moment, which may or may not be the coupling's doing."]}}